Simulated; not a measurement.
{"formula": "Mg2Cd2Te3Se", "space_group": "C2", "property": "point defect", "of": {"defect": "Ce on Cd's site"}, "method": {"name": "r²SCAN+rVV10 supercell at one k-point, searched from several starting structures in PBEsol, corrected for its size, and set against HSE06's band edges", "program": "VASP 6.6.1, with our DFT code for the band edges and the permittivity, and pydefect 0.10.1 for the correction", "known_error": "Levels of a 4f shell weren't checked against measurement, but in r²SCAN Eu's lay 1.1 and 2.9 eV nearer the valence band, in two crystals, than an empirical model of spectra puts them; formation energies were 0.5 eV off for Schottky and Frenkel pairs, nearly all in halides, and a like calculation of neutral oxygen vacancies was 0.8 eV off."}, "notes": ["Charges from +2 to 0 were calculated, in a supercell of 48 atoms whose images lie 11.9 Å apart. There, at one mean-value k-point, away from Γ, VASP relaxed 13 defect structures with PBEsol, and then, with r²SCAN+rVV10, the best at each charge that the defect held. A relaxation stops, often at its first step in the second functional, once it is predicted to gain under 4 meV more in the first or 8 meV in the second, and that gain is counted. One that runs out of steps may have up to 50 meV left. The size correction (after Kumagai and Oba) uses a static permittivity of 8.5 to 8.6 by axis.", "Where Ce has a partly filled d or f shell, its levels are less sure, since r²SCAN misplaces such a shell. Spin–orbit coupling is left out, though it is strong in the f shell of Ce. No run was made at a negative charge, since the search stops where PBEsol shows no level of the defect's own for more electrons, so such a state isn't ruled out.", "Each charge's spin was chosen at a k-point that splits degenerate levels, and in PBEsol unless another came close there, so a higher one may be the true one. Only the nearest neighbours are listed, so longer bonds may be left out.", "The remaining notes are on the crystal's structure and ground state.", "The gap in r²SCAN+rVV10 is typically 20 to 30% too narrow, by our tests.", "With spin–orbit coupling a gap in r²SCAN+rVV10 is usually too narrow, so it needn't be nearer the real one than the gap without."], "caution": "Some of these results are doubtful; see the notes after them.", "values": {"host_band_gap_eV": 2.32, "stable_charges": [1, 0], "further_charges_may_be_stable": true, "transition_levels": [{"charges": "+1/0", "above_valence_band_eV": 2.18, "below_conduction_band_eV": 0.14}], "formation_energy_with_fermi_level_at_valence_band_top_eV": {"+2": 0.34, "+1": -0.02, "0": 2.16}, "formation_energy_with_fermi_level_in_mid_gap_eV": 1.14, "growth_for_these_energies": {"favours_the_defect": "most", "chemical_potentials_from_elements_at_0_K_eV": {"Ce": -2.8, "Cd": 0.0}, "in_equilibrium_with": ["the phases into which the crystal would decompose, in its place", "elemental Cd", "solid CdTe from the Materials Project", "solid Ce₂Te₃ from the Materials Project"]}, "unpaired_electrons": {"+1": 1, "0": 2}}, "structure": {"cell": {"a": 14.217, "b": 6.359, "c": 6.354, "beta": 116.51}, "sites": [["Mg", "4c", 0.1182, 0, 0.3837], ["Cd", "4c", 0.1219, 0.5252, 0.8632], ["Te", "2a", 0, 0.2572, 0], ["Te", "4c", 0.2498, 0.2652, 0.7406], ["Se", "2b", 0, 0.77, 0.5]], "relaxed_in": "r²SCAN+rVV10", "starting_structure": "a calculated one from the Open Quantum Materials Database"}, "ground_state": {"method": "r²SCAN+rVV10", "program": "our DFT code", "energy_above_hull_meV_per_atom": 42, "magnetic_order": "none"}, "notes_on_the_results": {"notes": ["Aligned by the mean electrostatic potential, HSE06's valence-band top lies 0.26 eV below r²SCAN+rVV10's, and its conduction-band bottom 0.12 eV above r²SCAN+rVV10's, whose gap is 1.95 eV with the supercell's settings. These values leave out spin–orbit coupling, which narrows the ground state's gap by 0.20 eV. Unless it is said below, a deep level stays put while those edges move, so its depth changes by that edge's shift.", "At a charge of +1, with one unpaired electron and 96% of the atoms' spin on one Ce, it has 1 Se at 2.85 Å and 3 Te at 3.01 to 3.04 Å, where Cd had 1 Se at 2.68 Å and 3 Te at 2.82 Å. At a charge of 0, with two unpaired electrons and 90% of the atoms' spin on one Ce, it has 1 Se at 2.88 Å and 3 Te at 3.09 to 3.16 Å, where Cd had 1 Se at 2.68 Å and 3 Te at 2.82 Å, and lies 0.4 Å off the site.", "These energies put the crystal 42 meV per atom above its competing phases of other formulas, so it is taken as level with them, which narrows the chemical potentials' range or fixes them.", "With the Fermi level less than 0.02 eV above the valence-band top its energy is below zero, so it would form until it had pushed the Fermi level back."]}, "run_times": {"this_property": ["Our DFT code, r²SCAN single point, 2 runs (8 atoms): 16 s (32 k-points) and 25 s (147 k-points) on 4 vCPUs (Intel Xeon).", "Our DFT code, r²SCAN single point with band energies, 2 runs (8 atoms, 32 k-points): 8 s (bands at 5 k-points) and 28 s (bands at 85 k-points) on 4 vCPUs (Intel Xeon 6975P-C).", "Our DFT code, HSE06 single point (8 atoms, 32 k-points): 58 s on 16 vCPUs (AMD EPYC).", "Our DFT code, r²SCAN single point with band energies (8 atoms, 75 k-points, bands at 4 k-points): 17 s on 4 vCPUs (AMD EPYC).", "Our DFT code, r²SCAN DFPT Γ-point phonons, permittivity and Born charges with their ground state (8 atoms, 60 k-points, 6×6×6 k-mesh for the density and further k-points of its own for the field's response): 1.8 min on 16 vCPUs (AMD EPYC).", "pydefect, finite-size charge corrections, 9 runs: 2 to 3 s each on 4 vCPUs, summing to 25 s.", "Its runs, timed or not, include those on the perfect crystal, and any on an element, but not those behind its hull of competing phases."]}}